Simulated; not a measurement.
{"formula": "CeHf3O8", "space_group": "P-1", "property": "surface energy and band edges", "of": {"face": "(0 1 0)", "termination": "O, with O at 0.11 Å and O at 0.40 Å beneath it as cut"}, "method": {"name": "r²SCAN on a slab, with HSE06 for the band edges that are marked so", "program": "dft", "known_error": "In our tests on ten faces, ionisation energies were on average 0.4 eV off in HSE06 and 0.8 in r²SCAN, and up to 1.1 and 1.7 too low (MgO), and seven faces' affinities 0.3 and 0.4 eV off on average, and up to 0.9 and 1.2; the surface energy is untested."}, "notes": ["The band edges are the crystal's own, and leave out the face's states in the gap.", "The cut breaks 14.7 Hf–O (2.12 to 2.43 Å) and 7.3 Ce–O (2.27 to 2.35 Å) bonds per nm², for the two new faces together.", "The slab is bare and stoichiometric. A learned potential (PET-OMat) chose its cut and starting positions, from which r²SCAN relaxed it, with its middle held. A reconstruction may have been missed.", "The values leave out spin–orbit coupling.", "The remaining notes are on the crystal's structure and ground state.", "The gap in r²SCAN is typically 20 to 30% too narrow, by our tests."], "values": {"surface_energy_J_per_m2": 1.27, "ionisation_energy_eV": 7.33, "electron_affinity_eV": 4.94, "ionisation_energy_hse06_eV": 8.05, "electron_affinity_hse06_eV": 4.12, "gap_at_face_eV": 1.87, "filled_surface_states_above_valence_top_eV": 0.24, "empty_surface_states_below_conduction_bottom_eV": 0.28, "tensile_surface_stress_averaged_over_directions_N_per_m": 3.1, "outer_atoms_move_out_from_slab_middle_A": {"O": -0.18}}, "structure": {"cell": {"a": 5.239, "b": 5.429, "c": 10.404, "alpha": 89.47, "beta": 88.98, "gamma": 82.34}, "sites": [["Ce", "2i", 0.2369, 0.2131, 0.2633], ["Hf", "2i", 0.2225, 0.7101, 0.4822], ["Hf", "2i", 0.2289, 0.2222, 0.7698], ["Hf", "2i", 0.2333, 0.7095, 0.9865], ["O", "2i", 0.0119, 0.4838, 0.1216], ["O", "2i", 0.0455, 0.9601, 0.1212], ["O", "2i", 0.0505, 0.465, 0.6238], ["O", "2i", 0.065, 0.9808, 0.6203], ["O", "2i", 0.4281, 0.9067, 0.8629], ["O", "2i", 0.4434, 0.8539, 0.3464], ["O", "2i", 0.4483, 0.3687, 0.4094], ["O", "2i", 0.4683, 0.3985, 0.8906]], "relaxed_in": "r²SCAN", "starting_structure": "an ordered model of a disordered alloy, made by putting other elements into a structure from the Materials Project or the Crystallography Open Database and relaxing it with the learned potential PET-OMat", "slab": {"atoms": 72, "thickness_A": 16.1, "surface_cell": {"a": 5.24, "b": 10.4, "gamma": 91.0}}}, "ground_state": {"method": "r²SCAN", "program": "dft", "energy_above_hull_meV_per_atom": 62, "magnetic_order": "none"}, "run_times": {"this_property": ["The learned potential PET-OMat, first guess at the structure, which DFT may not use (24 atoms): 11 s on 4 vCPUs (AMD EPYC).", "The learned potential PET-OMat, screening and relaxations of candidate slabs, 3 runs (at most 128 atoms): from 91 s (1 face) to 6.2 min (18 faces) on 16 vCPUs (AMD EPYC), summing to 9.7 min.", "r²SCAN relaxation in a fixed cell, 5 runs (cell with vacuum): from 2.7 min (48 atoms, 8 k-points, 7 steps) to 32 min (96 atoms, 6 k-points, 15 steps) on 16 vCPUs, summing to 71 min.", "r²SCAN single point, 9 runs: from 13 s (24 atoms, 48 k-points) to 7.0 min (120 atoms, 8 k-points, cell with vacuum) on 16 vCPUs, summing to 17 min.", "r²SCAN single point (24 atoms, 40 k-points): 31 s on 4 vCPUs (AMD EPYC).", "r²SCAN single point with band energies, 3 runs: from 14 s (24 atoms, 50 k-points, bands at 1 k-point) to 15 min (120 atoms, 8 k-points, bands at 22 k-points, cell with vacuum) on 16 vCPUs (AMD EPYC), summing to 18 min.", "r²SCAN single point with band energies (24 atoms, 24 k-points, bands at 1 k-point): 25 s on 4 vCPUs (AMD EPYC).", "HSE06 single point with band energies (24 atoms, 50 k-points, bands at 3 k-points): 6.2 min on 16 vCPUs (AMD EPYC).", "HSE06 single point (72 atoms, 3 k-points, cell with vacuum): 8.3 min on 32 vCPUs (AMD EPYC).", "HSE06 single point (48 atoms, 6 k-points, cell with vacuum): 24 min on 16 vCPUs (AMD EPYC).", "Together these used 44 vCPU-hours.", "These runs were for 3 cuts of its faces together."]}}